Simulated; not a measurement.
{"material": "amorphous SiO₂/largely crystalline HfO₂ with an oxide layer of 50% Dy and 50% Po", "family": "dipole layers between amorphous silica and largely crystalline hafnia", "design": {"dopant": "Dy", "codopant": "Po", "share": 50}, "added_cations_1e14_per_cm2": {"Dy": 3.63, "Po": 3.63}, "method": "Learned potentials made this structure. NEP89 quenched the two films, and PET-MAD relaxed them, and then, with every mass set to 25 u, melted the middle of the stack at 5000 K, held it at 3200 K for 4.5 ps, cooled it to 1400 K in 9 ps and then to 100 K, and relaxed it. r²SCAN in our DFT code at 500 eV (PAW, Γ point, dipole correction) then relaxed it for up to 12 steps, towards 0.12 eV/Å. Atoms tagged 0 stayed where the potentials put them, and those tagged 2 moved as one body. The undoped stacks' and crystalline oxides' values were calculated beforehand in our DFT code, with the same PAW files. A threshold shift is the vacuum step of a blank, which is the same stack with a layer of HfO₂, less this stack's. The learned potential is poor for open 4f shells, so it melted Y in place of Dy, and only the DFT relaxation tells the two apart. There Dy is trivalent, with its 4f electrons held in the core, so their levels are left out of the gap.", "check_against_measurements": "This method missed its check: for six elements, differences between mean shifts were 0.32 V off, where 0.25 was allowed and predicting no change gives 0.44. That supports a large change's direction, and not its size. The other quantities are unchecked. Measured with Dy alone, in other stacks: about −0.25 V from a 1 nm cap, of which an unknown share reached the interface (Van Elshocht et al., Journal of Vacuum Science and Technology B 27, 209, 2009). No measured shift was compared for Po.", "limits": "There is no silicon channel, gate metal or fixed charge, and the layer was put at the interface by hand. The potentials have no explicit long-range electrostatics. PET-MAD's energies favour large dipoles more than r²SCAN's do, so it probably exaggerates differences between layers. The slab's free faces can set its gap. The melt's height is fixed by an assumed volume for each oxide, which the added thickness mostly repeats.", "note": "This is one small glass. Its step scatters from glass to glass by 0.6 to 1.2 V, depending on the layer, so only the mean of many is a prediction. A state's shares are as our DFT code divides it among the atoms, and another division would give other shares.", "caution": "Some of these results are doubtful; see the notes after them.", "zero_of_the_shifts": "The blank only adds HfO₂ to HfO₂, which should shift nothing, yet its vacuum step lies 0.26 ± 0.05 V from that of the stack with no layer, for an unknown cause. So the zero of these shifts is unsure by about that much, and those from the blank were mostly more negative than the measured ones.", "threshold_shift_of_all_cells_V": {"mean": -0.681, "standard_error": 0.073, "cells": 126, "mean_from_the_stack_with_no_layer": -0.402}, "r2SCAN": {"vacuum_step_hafnia_less_silica_eV": -1.327, "slab_gap_eV": 4.035, "highest_filled_state_shares": {"Si": 0.0, "O": 0.93, "Hf": 0.04, "Po": 0.02, "Dy": 0.01}, "lowest_empty_state_shares": {"Si": 0.03, "O": 0.47, "Hf": 0.09, "Po": 0.39, "Dy": 0.02}, "threshold_shift_V": -0.289, "largest_force_left_eV_per_angstrom": 0.108, "dopants": {"Dy": {"effective_coordination_number": 5.41, "oxygen_bond_angstrom": 2.247, "share_of_its_oxygens_on_Si": 0.4, "share_of_its_oxygens_on_Hf": 0.6}, "Po": {"effective_coordination_number": 3.55, "oxygen_bond_angstrom": 2.085, "share_of_its_oxygens_on_Si": 0.5, "share_of_its_oxygens_on_Hf": 0.44}}, "Si_O_Si_bridges": 40, "oxygens_on_one_Si": 16, "O_O_bonds": 0}, "structure_from_the_learned_potentials": {"cell_angstrom": [10.5, 10.5, 29.0], "elements": "Si O Si O O O O O O Si O O O O Si Si O Si O Si O O O O Si O Si Si O O Si O O Si Si Si O O O Si O Si O O O Si Si Si Si O O O O O O O O O O O Si Si O O Si O O Si O O O O Hf O O O O O O O O O O O Hf Hf Hf O Hf O O O O O Hf Hf O O Hf O Hf O O O Hf O O O O Hf Hf O O Hf O O O O Hf Hf O O Hf Hf O O Hf O O Hf O O O Hf Hf O O O Hf O Hf O Hf O Po O O Po Po Dy Dy O O O O O O Po O O O Dy O Dy O O", "tags": "1110101011001010111000011000011000001001101011011110011011100010000111001111212221121112122211122121222212112221222121112112111221111221122122221111111111111111111111", "positions_angstrom": [[1.458, 7.947, 16.651], [9.356, 9.809, 12.013], [1.299, 8.836, 10.532], [9.895, 1.526, 6.016], [1.965, 2.474, 12.771], [2.95, 8.216, 5.294], [6.829, 6.965, 15.272], [3.954, 6.67, 8.719], [8.577, 0.342, 14.396], [9.771, 0.308, 13.256], [7.539, 0.433, 5.248], [5.524, 9.154, 5.219], [1.345, 10.494, 10.661], [8.316, 4.594, 7.66], [8.019, 9.244, 11.263], [4.426, 3.384, 8.542], [6.821, 9.391, 12.347], [7.113, 5.081, 8.606], [3.801, 5.551, 16.746], [0.412, 2.685, 6.559], [1.203, 8.597, 7.205], [1.874, 0.763, 8.183], [1.94, 2.366, 6.143], [6.543, 6.597, 8.664], [8.36, 6.002, 11.289], [10.326, 4.081, 5.994], [7.068, 9.426, 5.689], [8.041, 10.284, 8.289], [0.317, 2.795, 8.188], [5.252, 8.589, 9.837], [5.284, 6.978, 9.647], [9.375, 7.399, 7.239], [2.1, 6.208, 6.788], [9.219, 7.242, 5.622], [4.06, 9.236, 5.948], [2.875, 1.327, 6.993], [1.367, 8.158, 11.986], [3.12, 4.274, 8.213], [8.546, 5.795, 5.297], [0.466, 3.036, 12.436], [4.664, 8.368, 14.047], [1.636, 7.568, 6.015], [7.948, 7.601, 11.048], [5.764, 4.244, 8.188], [9.962, 6.079, 11.455], [3.371, 2.393, 13.573], [8.265, 1.59, 6.124], [3.975, 9.236, 9.09], [1.024, 3.599, 9.48], [4.698, 2.985, 10.096], [7.785, 10.032, 9.861], [0.289, 7.352, 5.089], [3.415, 0.221, 5.95], [0.206, 3.539, 10.893], [2.605, 8.524, 9.613], [9.588, 9.929, 7.953], [7.838, 4.97, 10.096], [3.825, 0.254, 9.68], [0.461, 10.358, 14.263], [7.849, 1.303, 7.703], [10.303, 8.498, 8.003], [2.657, 5.803, 8.263], [1.347, 5.252, 9.235], [7.112, 9.356, 7.321], [8.732, 4.411, 6.116], [4.313, 8.902, 7.5], [8.168, 8.371, 5.088], [2.317, 0.916, 9.731], [4.104, 0.924, 13.329], [0.074, 8.262, 9.594], [4.19, 2.051, 7.639], [7.878, 3.098, 5.623], [4.483, 1.723, 16.49], [7.544, 5.552, 12.594], [0.606, 6.045, 20.24], [8.474, 9.018, 16.693], [0.608, 4.274, 23.911], [4.159, 3.232, 20.111], [4.109, 4.275, 23.911], [0.609, 9.524, 23.912], [9.361, 1.865, 21.902], [4.064, 0.683, 20.284], [6.771, 2.122, 12.119], [7.609, 9.523, 23.911], [7.4, 9.824, 18.324], [4.046, 4.626, 18.429], [5.806, 7.259, 19.745], [4.11, 9.523, 23.912], [2.203, 7.355, 19.874], [5.86, 9.841, 22.092], [5.858, 1.868, 21.902], [9.36, 9.84, 22.091], [8.772, 6.697, 18.166], [0.818, 9.432, 16.735], [7.837, 4.865, 18.514], [2.358, 8.373, 23.482], [4.106, 7.083, 23.849], [3.902, 10.114, 16.05], [9.36, 3.124, 23.484], [9.729, 3.616, 18.667], [4.11, 5.708, 22.381], [7.611, 4.274, 23.912], [7.612, 7.082, 23.852], [4.111, 1.834, 23.859], [9.496, 7.41, 19.877], [2.359, 4.592, 22.093], [5.778, 0.554, 18.2], [2.99, 1.239, 18.012], [9.36, 4.588, 22.089], [5.86, 3.123, 23.485], [9.36, 8.372, 23.483], [7.553, 0.654, 20.202], [0.609, 7.082, 23.856], [4.111, 0.461, 22.386], [2.354, 7.119, 21.898], [3.979, 5.921, 20.069], [0.61, 1.833, 23.858], [0.007, 2.051, 16.328], [8.717, 6.956, 16.06], [9.846, 0.114, 16.128], [2.361, 1.871, 21.904], [6.089, 1.496, 15.515], [9.206, 1.85, 19.674], [2.359, 3.125, 23.486], [0.602, 1.267, 20.119], [0.601, 8.565, 19.767], [2.472, 2.11, 19.715], [5.861, 4.591, 22.094], [5.86, 7.116, 21.9], [5.731, 2.005, 19.707], [7.699, 5.915, 20.301], [9.495, 7.13, 14.176], [2.112, 3.772, 18.498], [7.611, 0.458, 22.384], [0.609, 5.71, 22.382], [5.229, 3.079, 17.832], [5.991, 5.719, 18.349], [7.61, 1.832, 23.854], [0.611, 0.46, 22.385], [4.054, 8.372, 20.076], [7.612, 5.707, 22.382], [9.363, 7.116, 21.9], [5.859, 8.373, 23.482], [2.361, 9.844, 22.095], [0.292, 3.941, 16.931], [2.571, 7.863, 17.887], [2.443, 7.807, 15.331], [3.015, 9.586, 14.255], [5.832, 3.784, 11.638], [6.432, 0.696, 13.632], [3.88, 9.796, 18.456], [9.957, 1.794, 12.652], [0.352, 6.795, 16.589], [3.219, 2.54, 15.179], [5.278, 6.341, 11.118], [0.206, 4.281, 13.46], [2.206, 2.512, 9.946], [0.544, 6.387, 13.134], [7.454, 3.151, 19.58], [8.97, 0.662, 18.038], [4.336, 3.601, 13.036], [6.288, 7.33, 12.966], [7.622, 8.495, 19.804], [4.836, 7.282, 16.192], [8.742, 4.839, 16.556], [5.718, 8.423, 17.978]]}, "structure_after_r2SCAN": {"cell_angstrom": [10.5, 10.5, 29.0], "elements": "Si O Si O O O O O O Si O O O O Si Si O Si O Si O O O O Si O Si Si O O Si O O Si Si Si O O O Si O Si O O O Si Si Si Si O O O O O O O O O O O Si Si O O Si O O Si O O O O Hf O O O O O O O O O O O Hf Hf Hf O Hf O O O O O Hf Hf O O Hf O Hf O O O Hf O O O O Hf Hf O O Hf O O O O Hf Hf O O Hf Hf O O Hf O O Hf O O O Hf Hf O O O Hf O Hf O Hf O Po O O Po Po Dy Dy O O O O O O Po O O O Dy O Dy O O", "tags": "1110101011001010111000011000011000001001101011011110011011100010000111001111212221121112122211122121222212112221222121112112111221111221122122221111111111111111111111", "positions_angstrom": [[0.832, 7.923, 16.297], [9.198, 9.796, 11.922], [1.271, 8.831, 10.534], [9.895, 1.526, 6.016], [1.707, 2.595, 12.648], [2.95, 8.216, 5.294], [6.216, 6.966, 15.002], [3.954, 6.67, 8.719], [8.258, 0.399, 14.178], [9.519, 0.372, 13.117], [7.539, 0.433, 5.248], [5.524, 9.154, 5.219], [1.329, 10.49, 10.67], [8.316, 4.594, 7.66], [7.851, 9.236, 11.208], [4.426, 3.384, 8.542], [6.635, 9.382, 12.27], [7.099, 5.082, 8.581], [3.006, 5.528, 16.28], [0.412, 2.685, 6.559], [1.203, 8.597, 7.205], [1.874, 0.763, 8.183], [1.94, 2.366, 6.143], [6.548, 6.61, 8.59], [8.191, 6.038, 11.268], [10.326, 4.081, 5.994], [7.068, 9.426, 5.689], [8.041, 10.284, 8.289], [0.317, 2.795, 8.188], [5.239, 8.579, 9.835], [5.291, 6.976, 9.575], [9.375, 7.399, 7.239], [2.1, 6.208, 6.788], [9.219, 7.242, 5.622], [4.06, 9.236, 5.948], [2.875, 1.327, 6.993], [1.275, 8.179, 12.01], [3.12, 4.274, 8.213], [8.546, 5.795, 5.297], [0.204, 3.124, 12.353], [4.153, 8.347, 13.753], [1.636, 7.568, 6.015], [7.77, 7.614, 10.945], [5.764, 4.244, 8.188], [9.792, 6.136, 11.41], [3.132, 2.526, 13.392], [8.265, 1.59, 6.124], [3.957, 9.236, 9.093], [0.988, 3.624, 9.467], [4.687, 2.955, 10.076], [7.676, 10.065, 9.83], [0.289, 7.352, 5.089], [3.415, 0.221, 5.95], [0.055, 3.616, 10.801], [2.603, 8.509, 9.655], [9.588, 9.929, 7.953], [7.736, 4.964, 10.092], [3.797, 0.25, 9.702], [0.174, 10.397, 14.14], [7.849, 1.303, 7.703], [10.303, 8.498, 8.003], [2.657, 5.803, 8.263], [1.352, 5.272, 9.234], [7.112, 9.356, 7.321], [8.732, 4.411, 6.116], [4.313, 8.902, 7.5], [8.168, 8.371, 5.088], [2.29, 0.932, 9.735], [3.808, 1.036, 13.169], [0.067, 8.251, 9.588], [4.19, 2.051, 7.639], [7.878, 3.098, 5.623], [3.998, 1.592, 16.227], [7.334, 5.594, 12.546], [-0.209, 6.047, 19.857], [7.823, 8.994, 16.414], [-0.235, 4.28, 23.514], [3.336, 3.251, 19.667], [3.267, 4.28, 23.514], [-0.234, 9.529, 23.515], [8.518, 1.871, 21.505], [3.196, 0.696, 19.91], [6.622, 2.158, 12.214], [6.766, 9.528, 23.514], [6.609, 9.854, 17.919], [3.319, 4.618, 17.952], [5.018, 7.268, 19.348], [3.268, 9.528, 23.514], [1.445, 7.301, 19.478], [5.017, 9.846, 21.695], [5.015, 1.873, 21.505], [8.518, 9.845, 21.694], [8.113, 6.631, 17.833], [0.182, 9.373, 16.573], [7.03, 4.851, 18.098], [1.516, 8.378, 23.085], [3.263, 7.088, 23.452], [3.224, 10.083, 15.739], [8.518, 3.129, 23.087], [8.935, 3.636, 18.309], [3.267, 5.714, 21.984], [6.769, 4.279, 23.515], [6.769, 7.087, 23.455], [3.268, 1.839, 23.461], [8.742, 7.462, 19.504], [1.516, 4.598, 21.696], [4.936, 0.541, 17.958], [2.315, 1.315, 17.61], [8.518, 4.593, 21.692], [5.017, 3.128, 23.088], [8.518, 8.378, 23.086], [6.743, 0.676, 19.82], [-0.233, 7.087, 23.459], [3.268, 0.466, 21.989], [1.511, 7.124, 21.501], [3.19, 5.903, 19.612], [-0.232, 1.838, 23.46], [-0.499, 2.0, 16.179], [8.098, 6.928, 15.766], [9.265, 0.104, 15.975], [1.519, 1.876, 21.506], [5.726, 1.098, 15.519], [8.395, 1.888, 19.32], [1.517, 3.13, 23.089], [-0.206, 1.284, 19.71], [-0.126, 8.555, 19.332], [1.682, 2.1, 19.312], [5.018, 4.596, 21.696], [5.018, 7.122, 21.503], [4.944, 2.033, 19.377], [6.8, 5.934, 19.882], [9.014, 7.264, 13.936], [1.292, 3.813, 18.068], [6.768, 0.464, 21.987], [-0.234, 5.715, 21.985], [4.619, 3.114, 17.473], [5.192, 5.799, 17.857], [6.767, 1.837, 23.457], [-0.232, 0.466, 21.988], [3.255, 8.369, 19.734], [6.769, 5.713, 21.985], [8.52, 7.121, 21.503], [5.017, 8.379, 23.084], [1.518, 9.85, 21.697], [-0.381, 3.918, 16.658], [1.949, 7.768, 17.498], [1.747, 7.901, 14.916], [2.496, 9.61, 13.87], [5.742, 3.804, 11.622], [6.056, 0.622, 13.503], [3.048, 9.784, 18.098], [9.722, 1.849, 12.511], [-0.231, 6.721, 16.205], [2.939, 2.704, 14.98], [5.189, 6.268, 11.005], [-0.126, 4.328, 13.411], [2.146, 2.524, 9.973], [0.189, 6.456, 13.176], [6.666, 3.183, 19.244], [8.194, 0.692, 17.694], [4.124, 3.715, 12.866], [5.941, 7.368, 12.817], [6.868, 8.517, 19.368], [4.172, 7.25, 15.862], [7.934, 4.864, 16.18], [4.93, 8.467, 17.614]]}, "notes_on_the_results": {"known_limit": "Where our DFT code holds a lanthanide's 4f shell in the core, it uses pslibrary's PAW files with an added f projector. That projector was set by agreement with VASP, so a repeat in VASP isn't wholly independent. "}, "run_times": ["melt and quench of 2 cells with the learned potential PET-MAD, 64 runs (166 atoms): 2,064 to 7,037 s each on 4 vCPUs (AMD EPYC, Intel Xeon).", "r²SCAN relaxation in our DFT code, 128 runs (166 atoms): 518 to 2,985 s each on 16 vCPUs (AMD EPYC, Intel Xeon).", "HSE06 single point in our DFT code, 4 runs (166 atoms): 875 to 1,582 s each on 16 vCPUs (AMD EPYC, Intel Xeon)."]}